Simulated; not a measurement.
{"material": "amorphous Al₈₀Hf₂₀ oxynitride with 8% N", "family": "amorphous high-κ oxides", "design": {"base": "Al", "second": "Hf", "second_percent": 20, "third": null, "third_percent": 0, "fourth": null, "fourth_percent": 0, "nitrogen": 8}, "nominal_atomic_percent": {"Al": 31.52, "Hf": 7.88, "N": 4.85, "O": 55.76}, "method": "One cell of this glass, which learned potentials quenched from the melt and DFT then relaxed. One cell's values scatter about the glass's. Springs kept the hot anions from pairing. So fast a quench leaves more disorder than a real glass has, and the composition may really crystallise or unmix. VASP then calculated the cells in r²SCAN+rVV10 at one k-point, without spin. A cell counts as relaxed if no force is over 0.15 eV/Å. A learned potential proposes how the ions follow a strain or a field, and directions in which it slides are pinned. That can leave one cell's modulus a fifth too high. The moduli are Voigt's averages, an upper bound. Neighbours are counted within 1.32 times the cation's usual distance to its three nearest anions, and their means are over the cations. The mean bond length averages each kind of bond's median. The formation energy is from the elements' crystals and molecules, whose runs had their own cutoff and k-meshes, with no correction. The electrons' responses are plain r²SCAN's. The spectrum is of independent electrons on a finer mesh, with the empty bands raised by HSE06's shift. Tauc's line is fitted where α is 30,000 to 200,000 per cm, and no gap is given where it ends well below the cells' lowest transitions. The index is at 633 nm, from ε∞ in a finite field, with that spectrum's dispersion.", "check_against_measurements": {"summary": "Against measurements on dense films and bulk glasses of oxides and oxynitrides, this method's mean error, and its root-mean-square error in a change, were: density 1% low and 5% (45 cases); Young's modulus 18% low and 21% (29 cases); index 1% high and 3% (34 cases); dielectric constant κ 3% low and 37% (76 cases); Tauc gap 13% low and 23% (31 cases, and 1 with no value). Over amorphous materials of all sorts, they were 1% high and 2% for 50 bond lengths, and 1% high and 13% for 53 coordination numbers. No formation energy or thermal conductivity was compared.", "properties": {"density": {"bar": "met", "least_change_taken_as_resolved": "12%"}, "Young's modulus": {"bar": "missed, with an error in a change of 21% (23% among films), against a bar of 11% and 64% for predicting no change", "least_change_taken_as_resolved": "26%"}, "refractive index": {"bar": "missed, with an error in a change of 4.1% among films, against a bar of 3.5% and 19% for predicting no change", "least_change_taken_as_resolved": "7%"}, "dielectric constant κ": {"bar": "missed, with an error in a change of 37% (45% among films), against a bar of 15% and 90% for predicting no change", "least_change_taken_as_resolved": "57%"}, "Tauc gap": {"bar": "missed, with an error in a change of 23%, against a bar of 9% and 39% for predicting no change", "least_change_taken_as_resolved": "26%"}, "mean bond length": {"bar": "missed, with an error in a change of 2.7% among films, against a bar of 2% and 22% for predicting no change", "least_change_taken_as_resolved": "4%"}, "mean coordination number": {"bar": "missed, with an error in a change of 13% (15% among films), against a bar of 10% and 69% for predicting no change", "least_change_taken_as_resolved": "17%"}}}, "atoms_in_the_cell": {"Al": 33, "Hf": 8, "N": 5, "O": 58}, "density_g_per_cm3": 4.931, "youngs_modulus_gpa": 166.108, "mean_coordination": 4.902, "mean_bond_length_angstrom": 1.9, "formation_energy_ev_per_atom": -3.146, "bulk_modulus_gpa": 143.222, "shear_modulus_gpa": 63.56, "failures": [], "structure_from_the_learned_potential": {"cubic_cell_side_angstrom": 10.378, "positions_angstrom": {"Al": [[9.469, 4.817, 3.012], [7.376, 8.137, 5.922], [5.023, 0.043, 3.352], [8.991, 3.742, 8.426], [0.707, 10.088, 2.855], [3.258, 9.515, 0.763], [5.514, 0.057, 8.996], [6.582, 2.647, 0.021], [9.052, 7.765, 1.559], [9.895, 3.968, 5.907], [6.827, 10.19, 0.962], [2.088, 0.303, 5.879], [4.92, 9.902, 6.419], [3.561, 2.229, 9.856], [7.891, 9.427, 3.529], [4.352, 2.239, 4.758], [9.499, 6.838, 6.918], [1.234, 0.353, 9.158], [1.71, 6.049, 7.28], [0.127, 1.883, 4.154], [8.6, 0.735, 8.802], [2.376, 7.165, 1.784], [5.004, 6.963, 0.048], [4.332, 4.166, 2.147], [7.132, 4.989, 0.945], [2.633, 4.881, 10.256], [2.493, 1.95, 1.952], [9.764, 9.887, 5.976], [2.986, 8.365, 4.086], [5.164, 4.658, 8.586], [4.538, 6.852, 6.477], [2.574, 8.803, 8.098], [10.256, 7.643, 3.964]], "Hf": [[7.382, 1.492, 5.901], [10.328, 6.049, 9.755], [2.131, 3.185, 7.293], [9.508, 2.364, 0.868], [5.488, 6.932, 3.274], [6.97, 4.731, 5.569], [2.234, 5.047, 4.244], [7.856, 7.928, 9.443]], "N": [[2.143, 9.017, 2.343], [0.63, 1.607, 2.317], [0.679, 0.218, 4.768], [3.095, 3.424, 0.916], [9.572, 9.051, 2.881]], "O": [[0.579, 7.186, 8.083], [3.25, 9.422, 5.519], [9.978, 3.897, 10.045], [5.651, 8.26, 6.34], [7.92, 6.459, 6.003], [2.932, 0.886, 0.626], [8.391, 8.292, 7.552], [7.071, 7.917, 4.012], [8.509, 3.98, 1.79], [0.095, 3.256, 7.479], [5.142, 9.818, 0.37], [0.807, 4.547, 3.002], [5.901, 3.643, 1.472], [8.084, 2.377, 9.187], [0.303, 5.63, 6.083], [2.096, 9.289, 9.716], [9.872, 7.969, 10.359], [6.019, 7.447, 9.138], [0.947, 3.153, 5.129], [1.543, 6.076, 0.676], [4.104, 9.771, 8.042], [5.96, 6.314, 1.401], [5.381, 0.565, 4.997], [3.091, 1.783, 6.024], [3.077, 7.253, 7.418], [8.782, 1.801, 4.511], [9.99, 8.127, 5.631], [5.91, 2.91, 5.418], [2.711, 4.885, 6.277], [8.137, 3.416, 6.747], [7.548, 8.583, 1.12], [1.345, 10.015, 7.405], [3.7, 3.669, 3.805], [1.704, 4.936, 8.722], [3.506, 5.826, 2.506], [1.597, 7.094, 3.911], [8.994, 5.569, 8.241], [10.051, 0.758, 9.846], [7.65, 1.472, 0.986], [6.648, 0.026, 2.745], [5.289, 1.709, 9.698], [9.402, 6.55, 2.844], [5.482, 5.429, 7.005], [3.663, 7.771, 0.714], [7.339, 10.03, 9.471], [4.546, 8.771, 3.249], [3.951, 6.833, 4.796], [2.115, 1.817, 8.822], [3.79, 1.306, 3.162], [6.082, 5.194, 3.897], [4.181, 5.585, 9.744], [6.619, 4.337, 9.607], [8.363, 6.215, 0.388], [7.987, 9.804, 5.295], [3.917, 3.413, 8.422], [8.806, 4.44, 4.566], [9.058, 0.688, 7.136], [6.197, 0.499, 7.341]]}}, "structure_relaxed_by_dft": {"cubic_cell_side_angstrom": 10.375, "positions_angstrom": {"Al": [[9.46, 4.806, 3.002], [7.374, 8.132, 5.916], [5.021, 0.047, 3.352], [8.989, 3.749, 8.43], [0.71, 10.082, 2.859], [3.253, 9.509, 0.772], [5.509, 0.049, 8.991], [6.581, 2.646, 0.017], [9.042, 7.757, 1.556], [9.891, 3.968, 5.906], [6.819, 10.19, 0.965], [2.081, 0.299, 5.887], [4.91, 9.897, 6.419], [3.561, 2.226, 9.851], [7.884, 9.415, 3.52], [4.346, 2.239, 4.762], [9.502, 6.842, 6.913], [1.245, 0.351, 9.181], [1.718, 6.047, 7.276], [0.134, 1.887, 4.156], [8.604, 0.74, 8.805], [2.376, 7.154, 1.801], [4.996, 6.972, 0.04], [4.337, 4.168, 2.153], [7.127, 4.995, 0.937], [2.64, 4.877, 10.244], [2.491, 1.956, 1.951], [9.752, 9.886, 5.972], [2.989, 8.36, 4.09], [5.165, 4.662, 8.577], [4.543, 6.851, 6.472], [2.555, 8.785, 8.099], [10.257, 7.632, 3.957]], "Hf": [[7.371, 1.482, 5.897], [10.336, 6.053, 9.754], [2.122, 3.183, 7.295], [9.502, 2.362, 0.869], [5.479, 6.931, 3.257], [6.968, 4.721, 5.559], [2.222, 5.035, 4.253], [7.857, 7.941, 9.436]], "N": [[2.149, 9.01, 2.36], [0.629, 1.601, 2.318], [0.676, 0.217, 4.767], [3.101, 3.425, 0.915], [9.57, 9.043, 2.876]], "O": [[0.595, 7.198, 8.076], [3.249, 9.42, 5.524], [9.982, 3.901, 10.046], [5.65, 8.259, 6.331], [7.917, 6.452, 6.002], [2.917, 0.883, 0.62], [8.394, 8.297, 7.538], [7.072, 7.906, 4.006], [8.491, 3.976, 1.781], [0.089, 3.254, 7.479], [5.136, 9.815, 0.371], [0.8, 4.528, 2.996], [5.897, 3.643, 1.459], [8.093, 2.382, 9.198], [0.311, 5.627, 6.083], [2.097, 9.271, 9.72], [9.858, 7.974, 10.342], [6.013, 7.466, 9.132], [0.958, 3.158, 5.134], [1.551, 6.07, 0.676], [4.092, 9.764, 8.04], [5.955, 6.311, 1.383], [5.374, 0.567, 5.001], [3.09, 1.776, 6.026], [3.084, 7.249, 7.411], [8.787, 1.809, 4.527], [9.986, 8.125, 5.62], [5.901, 2.912, 5.415], [2.721, 4.883, 6.279], [8.121, 3.421, 6.756], [7.541, 8.585, 1.124], [1.345, 10.021, 7.417], [3.698, 3.667, 3.809], [1.697, 4.932, 8.716], [3.514, 5.825, 2.513], [1.599, 7.075, 3.901], [9.01, 5.573, 8.236], [10.05, 0.755, 9.854], [7.647, 1.464, 0.984], [6.645, 0.029, 2.747], [5.285, 1.705, 9.689], [9.409, 6.54, 2.832], [5.483, 5.429, 6.997], [3.666, 7.768, 0.736], [7.34, 10.032, 9.472], [4.548, 8.771, 3.255], [3.953, 6.834, 4.793], [2.111, 1.821, 8.821], [3.791, 1.308, 3.156], [6.084, 5.198, 3.881], [4.178, 5.595, 9.727], [6.619, 4.337, 9.594], [8.358, 6.218, 0.385], [7.979, 9.799, 5.288], [3.912, 3.421, 8.425], [8.805, 4.437, 4.563], [9.048, 0.687, 7.136], [6.196, 0.489, 7.343]]}}, "run_times": ["melt and quench on the learned potential PET-MAD-S 1.6 (with VASP's single points, to correct its pressure), 6 runs (99 to 104 atoms): 5,919 to 6,550 s each on 4 vCPUs (AMD EPYC).", "r²SCAN+rVV10 relaxation in VASP, 6 runs (99 to 104 atoms): 188 to 451 s each on 16 vCPUs (AMD EPYC, Intel Xeon).", "r²SCAN response to a field in VASP, 4 runs (99 to 104 atoms): 1,017 to 1,227 s each on 16 vCPUs (AMD EPYC).", "r²SCAN+rVV10 force constants in VASP, 4 runs (99 to 104 atoms): 610 to 734 s each on 16 vCPUs (AMD EPYC, Intel Xeon).", "r²SCAN+rVV10 elastic constants in VASP, 6 runs (99 to 104 atoms): 638 to 1,518 s each on 16 vCPUs (AMD EPYC, Intel Xeon).", "HSE06 levels in VASP, 4 runs (99 to 104 atoms): 127 to 190 s each on 16 vCPUs (AMD EPYC, Intel Xeon).", "r²SCAN optical spectrum in VASP, 4 runs (99 to 104 atoms): 456 to 903 s each on 16 vCPUs (AMD EPYC, Intel Xeon)."]}